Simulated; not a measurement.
{"formula": "C15H15BrO3", "space_group": "P2_1", "property": "electric field gradients and quadrupole couplings", "method": {"name": "r²SCAN+rVV10", "program": "dft", "known_error": "In our tests on 74 crystals, 83 quadrupole couplings of various elements lay typically 10% from the measured ones, and within 25% four times in five, though small ones can be far off."}, "notes": ["The gradients are for atoms at rest. Vzz is the tensor's principal value of largest size. A coupling is the size of eQVzz/h, for the isotope's tabulated quadrupole moment Q (Stone, IAEA, INDC(NDS)-0833, 2021). A site's number counts its element's sites in the structure's order.", "Our tests had no ²H. Where water or a CH₃, NH₃ or NH₄ group turns, a measured coupling is an average, and can be far smaller.", "The remaining notes are on the crystal's structure and ground state.", "In a crystal of molecules, the gap in r²SCAN+rVV10 was typically 35 to 45% narrower than by G₀W₀ in our tests."], "caution": "Some of these results are doubtful; see the notes after them.", "values": {"sites": {"C1": {"Vzz_1e21_V_per_m2": 3.42, "asymmetry": 0.98}, "C2": {"Vzz_1e21_V_per_m2": 2.47, "asymmetry": 0.32}, "C3": {"Vzz_1e21_V_per_m2": 5.21, "asymmetry": 0.06}, "C4": {"Vzz_1e21_V_per_m2": 2.54, "asymmetry": 0.2}, "C5": {"Vzz_1e21_V_per_m2": 3.23, "asymmetry": 0.04}, "C6": {"Vzz_1e21_V_per_m2": 0.62, "asymmetry": 0.98}, "C7": {"Vzz_1e21_V_per_m2": -2.7, "asymmetry": 0.68}, "C8": {"Vzz_1e21_V_per_m2": -3.56, "asymmetry": 0.35}, "C9": {"Vzz_1e21_V_per_m2": 1.5, "asymmetry": 0.31}, "C10": {"Vzz_1e21_V_per_m2": 2.29, "asymmetry": 0.41}, "C11": {"Vzz_1e21_V_per_m2": 4.68, "asymmetry": 0.02}, "C12": {"Vzz_1e21_V_per_m2": 0.58, "asymmetry": 0.64}, "C13": {"Vzz_1e21_V_per_m2": 2.68, "asymmetry": 0.25}, "C14": {"Vzz_1e21_V_per_m2": 3.43, "asymmetry": 0.08}, "C15": {"Vzz_1e21_V_per_m2": 0.92, "asymmetry": 0.94}, "H1": {"Vzz_1e21_V_per_m2": 2.92, "asymmetry": 0.04, "isotope": "2H", "quadrupole_coupling_size_MHz": 0.202, "highest_NQR_line_MHz": 0.153}, "H2": {"Vzz_1e21_V_per_m2": 2.87, "asymmetry": 0.07, "isotope": "2H", "quadrupole_coupling_size_MHz": 0.198, "highest_NQR_line_MHz": 0.152}, "H3": {"Vzz_1e21_V_per_m2": 2.82, "asymmetry": 0.07, "isotope": "2H", "quadrupole_coupling_size_MHz": 0.195, "highest_NQR_line_MHz": 0.149}, "H4": {"Vzz_1e21_V_per_m2": 2.69, "asymmetry": 0.01, "isotope": "2H", "quadrupole_coupling_size_MHz": 0.186, "highest_NQR_line_MHz": 0.14}, "H5": {"Vzz_1e21_V_per_m2": 2.86, "asymmetry": 0.06, "isotope": "2H", "quadrupole_coupling_size_MHz": 0.198, "highest_NQR_line_MHz": 0.151}, "H6": {"Vzz_1e21_V_per_m2": 2.78, "asymmetry": 0.08, "isotope": "2H", "quadrupole_coupling_size_MHz": 0.192, "highest_NQR_line_MHz": 0.148}, "H7": {"Vzz_1e21_V_per_m2": 2.77, "asymmetry": 0.08, "isotope": "2H", "quadrupole_coupling_size_MHz": 0.192, "highest_NQR_line_MHz": 0.148}, "H8": {"Vzz_1e21_V_per_m2": 2.79, "asymmetry": 0.08, "isotope": "2H", "quadrupole_coupling_size_MHz": 0.193, "highest_NQR_line_MHz": 0.149}, "H9": {"Vzz_1e21_V_per_m2": 2.69, "asymmetry": 0.0, "isotope": "2H", "quadrupole_coupling_size_MHz": 0.186, "highest_NQR_line_MHz": 0.14}, "H10": {"Vzz_1e21_V_per_m2": 2.83, "asymmetry": 0.03, "isotope": "2H", "quadrupole_coupling_size_MHz": 0.195, "highest_NQR_line_MHz": 0.148}, "H11": {"Vzz_1e21_V_per_m2": 2.85, "asymmetry": 0.06, "isotope": "2H", "quadrupole_coupling_size_MHz": 0.197, "highest_NQR_line_MHz": 0.151}, "H12": {"Vzz_1e21_V_per_m2": 2.79, "asymmetry": 0.01, "isotope": "2H", "quadrupole_coupling_size_MHz": 0.192, "highest_NQR_line_MHz": 0.145}, "H13": {"Vzz_1e21_V_per_m2": 2.77, "asymmetry": 0.0, "isotope": "2H", "quadrupole_coupling_size_MHz": 0.192, "highest_NQR_line_MHz": 0.144}, "H14": {"Vzz_1e21_V_per_m2": 2.85, "asymmetry": 0.04, "isotope": "2H", "quadrupole_coupling_size_MHz": 0.197, "highest_NQR_line_MHz": 0.15}, "H15": {"Vzz_1e21_V_per_m2": 2.71, "asymmetry": 0.02, "isotope": "2H", "quadrupole_coupling_size_MHz": 0.187, "highest_NQR_line_MHz": 0.141}, "O1": {"Vzz_1e21_V_per_m2": 15.2, "asymmetry": 0.36, "isotope": "17O", "quadrupole_coupling_size_MHz": 9.39, "highest_NQR_line_MHz": 2.75}, "O2": {"Vzz_1e21_V_per_m2": -14.6, "asymmetry": 0.02, "isotope": "17O", "quadrupole_coupling_size_MHz": 9.01, "highest_NQR_line_MHz": 2.7}, "O3": {"Vzz_1e21_V_per_m2": -18.0, "asymmetry": 0.36, "isotope": "17O", "quadrupole_coupling_size_MHz": 11.1, "highest_NQR_line_MHz": 3.26}, "Br": {"Vzz_1e21_V_per_m2": 74.8, "asymmetry": 0.12, "Vzz_axis": "towards a neighbouring C", "isotope": "79Br", "quadrupole_coupling_size_MHz": 558, "highest_NQR_line_MHz": 280}}}, "structure": {"cell": {"a": 7.756, "b": 5.857, "c": 15.084, "beta": 101.72}, "sites": [["C", "2a", 0.0276, 0, 0.187], ["C", "2a", 0.1745, 0.7785, 0.0349], ["C", "2a", 0.1963, 0.2361, 0.8021], ["C", "2a", 0.1878, 0.9896, 0.4698], ["C", "2a", 0.2095, 0.013, 0.381], ["C", "2a", 0.2189, 0.0193, 0.179], ["C", "2a", 0.235, 0.9648, 0.0812], ["C", "2a", 0.2582, 0.7996, 0.5194], ["C", "2a", 0.2948, 0.2641, 0.1948], ["C", "2a", 0.3043, 0.8506, 0.3426], ["C", "2a", 0.3352, 0.8622, 0.2479], ["C", "2a", 0.3307, 0.1588, 0.0466], ["C", "2a", 0.3519, 0.6346, 0.4826], ["C", "2a", 0.3762, 0.6634, 0.3948], ["C", "2a", 0.4251, 0.2827, 0.1316], ["H", "2a", 0.1036, 0.6462, 0.0627], ["H", "2a", 0.1167, 0.1177, 0.4998], ["H", "2a", 0.153, 0.1615, 0.3431], ["H", "2a", 0.1861, 0.3852, 0.1762], ["H", "2a", 0.1937, 0.7554, 0.9662], ["H", "2a", 0.2139, 0.0533, 0.8118], ["H", "2a", 0.2153, 0.2863, 0.7353], ["H", "2a", 0.2871, 0.331, 0.8534], ["H", "2a", 0.2333, 0.274, 0.0064], ["H", "2a", 0.3565, 0.2952, 0.2653], ["H", "2a", 0.4057, 0.4876, 0.5222], ["H", "2a", 0.4174, 0.0995, 0.0026], ["H", "2a", 0.4555, 0.4603, 0.1199], ["H", "2a", 0.4525, 0.5407, 0.3653], ["H", "2a", 0.4519, 0.6951, 0.839], ["O", "2a", 0.0168, 0.2807, 0.8094], ["O", "2a", 0.0729, 0.6578, 0.8114], ["O", "2a", 0.4549, 0.7539, 0.2278], ["Br", "2a", 0.228, 0.7632, 0.6401]], "relaxed_in": "r²SCAN+rVV10", "starting_structure": "a measured one from the Crystallography Open Database"}, "ground_state": {"method": "r²SCAN+rVV10", "program": "dft", "energy_above_hull_meV_per_atom": 219, "magnetic_order": "none"}, "notes_on_the_results": {"notes": ["Among the atoms of Br, Vzz lies along 2 different directions.", "By Löwdin's projections, Br's p orbital along the axis of Vzz holds 1.18 electrons, and the two across it 1.94 each on average. These counts move charge from anions to cations, so they compare only between sites with like neighbours, and to about 0.03 electron. In our tests such counts followed large changes of a gradient, but not always those of about 10%.", "Where the asymmetry is near 1, Vzz's sign and axis say little."]}, "run_times": {"this_property": ["r²SCAN+rVV10 single point with electric field gradients (68 atoms, 60 k-points): 32 s on 16 vCPUs (AMD EPYC).", "r²SCAN+rVV10 single point (68 atoms, 60 k-points): 55 s on 16 vCPUs (AMD EPYC).", "Together these used 23 vCPU-minutes."]}}